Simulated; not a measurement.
{"formula": "Cs3KBr4", "space_group": "Cmmm", "property": "electric field gradients and quadrupole couplings", "method": {"name": "r²SCAN+rVV10", "program": "dft", "known_error": "In our tests on 74 crystals, 83 quadrupole couplings of various elements lay typically 10% from the measured ones, and within 25% four times in five, though small ones can be far off."}, "notes": ["The gradients are for atoms at rest. Vzz is the tensor's principal value of largest size. A coupling is the size of eQVzz/h, for the isotope's tabulated quadrupole moment Q (Stone, IAEA, INDC(NDS)-0833, 2021). A site's number counts its element's sites in the structure's order.", "The remaining notes are on the crystal's structure and ground state.", "The gap of a halide in r²SCAN+rVV10 is typically 25 to 35% too narrow, by our tests."], "caution": "Some of these results are doubtful; see the notes after them.", "values": {"sites": {"Cs1": {"Vzz_1e21_V_per_m2": -1.94, "asymmetry": 0.71, "isotope": "133Cs", "quadrupole_coupling_size_MHz": 0.161, "highest_NQR_line_MHz": 0.033}, "Cs2": {"Vzz_1e21_V_per_m2": -2.88, "asymmetry": 0.87, "isotope": "133Cs", "quadrupole_coupling_size_MHz": 0.239, "highest_NQR_line_MHz": 0.047}, "K": {"Vzz_1e21_V_per_m2": 0.33, "asymmetry": 0.4, "isotope": "39K", "quadrupole_coupling_size_MHz": 0.488, "highest_NQR_line_MHz": 0.251}, "Br1": {"Vzz_1e21_V_per_m2": -2.88, "asymmetry": 0.14, "Vzz_axis": "along b (towards a neighbouring Cs)", "isotope": "79Br", "quadrupole_coupling_size_MHz": 21.5, "highest_NQR_line_MHz": 10.8}, "Br2": {"Vzz_1e21_V_per_m2": 2.89, "asymmetry": 0.08, "Vzz_axis": "along b (along its bonds to Cs and K)", "isotope": "79Br", "quadrupole_coupling_size_MHz": 21.6, "highest_NQR_line_MHz": 10.8}}}, "structure": {"cell": {"a": 10.029, "b": 14.131, "c": 4.98}, "sites": [["Cs", "2a", 0, 0, 0], ["Cs", "4f", 0.25, 0.25, 0.5], ["K", "2b", 0.5, 0, 0], ["Br", "4h", 0.2682, 0, 0.5], ["Br", "4i", 0, 0.2603, 0]], "relaxed_in": "r²SCAN+rVV10", "starting_structure": "a calculated one from the Alexandria database"}, "ground_state": {"method": "r²SCAN+rVV10", "program": "dft", "energy_above_hull_meV_per_atom": 46, "magnetic_order": "none"}, "notes_on_the_results": {"notes": ["By Löwdin's projections, Br1's p orbital along the axis of Vzz holds 1.83 electrons, and the two across it 1.86 each on average; Br2's p orbital along the axis of Vzz holds 1.85 electrons, and the two across it 1.82 each on average. These counts move charge from anions to cations, so they compare only between sites with like neighbours, and to about 0.03 electron. In our tests an imbalance of under 0.2 electron followed the gradient poorly.", "Where the asymmetry is near 1, Vzz's sign and axis say little."]}, "run_times": {"this_property": ["r²SCAN+rVV10 single point with electric field gradients (8 atoms, 120 k-points): 23 s on 4 vCPUs (Intel Xeon).", "r²SCAN+rVV10 single point (8 atoms, 120 k-points): 32 s on 4 vCPUs (Intel Xeon).", "Together these used 3.7 vCPU-minutes."]}}